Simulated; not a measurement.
{"formula": "LaPtGa4", "space_group": "Cmcm", "property": "optical response and colour of a metal", "method": {"name": "r²SCAN", "program": "dft", "known_error": "In our tests on 21 metals, its reflectance near 633 nm missed the measured one by 4 percentage points in the median, but by 19 to 28 in copper, TiN and AuAl₂, and in an earlier test by 38 in VN."}, "notes": ["The spectrum is that of independent particles, without local fields or spin–orbit coupling. The free electrons' damping isn't calculated, but taken as 0.1 eV. The transitions between bands are smeared by 0.1 eV, and their lifetimes, which would smooth peaks and dips, are left out.", "A reflectance is a flat surface's at normal incidence, and the colour is that of its mirror reflection in daylight. They and ε are means over polarisations. The film is free-standing and has that mean ε, and the sunlight is AM1.5G. The sphere is far smaller than the wavelength, and a value for a range is a mean over photon energy.", "r²SCAN misplaces the f levels of La, so the transitions from or to them are unreliable.", "The lowest plasmon is taken as the first energy at which ε₁ rises through zero with an ε₂ under 2, or under 5 if that zero is sharp. The strongest peak of energy loss can lie far higher. Over 8 eV ε₁ often grazes zero, so the plasmon can be many eV wide, and another zero could have counted. Its energy hasn't been tested against measurement."], "structure": {"cell": {"a": 4.356, "b": 15.932, "c": 6.697}, "sites": [["La", "4c", 0, 0.3815, 0.25], ["Pt", "4c", 0, 0.7199, 0.25], ["Ga", "4a", 0, 0, 0], ["Ga", "4c", 0, 0.5663, 0.25], ["Ga", "8f", 0, 0.1821, 0.0521]], "relaxed_in": "r²SCAN", "starting_structure": "a calculated one from the Alexandria database"}, "values": {"unscreened_plasma_energy_of_free_electrons_eV": 4.66, "least_unscreened_plasma_energy_over_polarisations_eV": 3.68, "polarisation_of_plasmon_and_onset": "along c", "lowest_plasmon_eV": 13.79, "interband_onset_eV": null, "reflectance_percent": {"450 nm": 59, "550 nm": 62, "633 nm": 64, "650 nm": 64}, "permittivity_at_633_nm": {"ε1": -7.3, "ε2": 27}, "interband_ε2": {"0.5 eV": 69, "0.75 eV": 56, "1 eV": 44, "1.25 eV": 38, "1.5 eV": 32, "2 eV": 26, "3 eV": 13, "5 eV": 7.4}, "plasmonic_quality_−ε1/ε2_at_633_nm": 0.27, "colour_CIELAB": {"L*": 83, "a*": 0, "b*": 3, "C*": 3}, "sunlight_absorbed_by_an_opaque_piece_percent": 35, "daylight_through_a_10_nm_film_percent": 19, "width_of_hyperbolic_range_eV": 0.0, "absorption_of_a_small_sphere_in_water_um2_per_um3": {"400 to 700 nm": 14, "700 to 1350 nm": 4.0}, "mean_interband_ε2_from_800_to_2500_nm": 46}, "ground_state": {"method": "r²SCAN", "program": "dft", "energy_above_hull_meV_per_atom": 56, "magnetic_order": "none"}, "notes_on_the_results": {"notes": ["The free electrons' plasma energy is 4.66 eV (5.1 along a, 3.7 along b and 5.1 along c). The plasmon is given for light polarised along c, where the crystal conducts best. With the transitions between bands, the lowest plasmon lies at 13.79 eV, where that polarisation's ε₁ rises through zero and ε₂, with the free electrons' part, is 0.67.", "For light polarised along c, the ε₂ of the transitions between bands is already over 1 at 0.3 eV, the lowest energy that is looked at, so no onset is given. A clear window, in which it stays under 1 just above the plasmon, is looked for only where the plasmon lies under 5 eV.", "At 633 nm, depending on the polarisation, it reflects 63% along a, 64% along b and 65% along c, a contrast of 2 points.", "The absorption of a small sphere of it in water has no strong, clear peak between 0.5 and 5 eV, but rises to 72 μm² per μm³ by 5 eV. The sphere's plasmon needs ε₁ near −3.5 and a small ε₂.", "From 0.73 eV to 1.22 eV, ε₁ is negative for one polarisation and positive for another. But to count as hyperbolic it has to be larger in size than ε₂ in both, and no such range is 0.05 eV wide. Within that stretch it comes nearest at 1.00 eV, where ε is −22 + 45i along a, 8.3 + 50i along b and −14 + 44i along c."]}, "run_times": {"this_property": ["r²SCAN single point with independent-particle optics (12 atoms, 320 k-points, 80-point k-mesh for the optics, 184 bands, k·p interpolation between the k-points): 2.9 min on 4 vCPUs (AMD EPYC)."]}}